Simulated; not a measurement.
{"formula": "CaBi2O4", "space_group": "C2/c", "property": "point defect", "of": {"defect": "F on O's site", "site": ["O", "8f", 0.1019, 0.062, 0.2844]}, "method": {"name": "r²SCAN supercell at one k-point, searched from several starting structures in PBEsol, corrected for its size, and set against HSE06's band edges", "program": "VASP 6.6.1, with our DFT code for the band edges and the permittivity, and pydefect 0.10.1 for the correction", "known_error": "Twenty donors' levels were 0.15 eV from measured ones on average, but the seven deeper than 0.1 eV were 0.4 off and the worst 1.4; formation energies were 0.5 eV off for Schottky and Frenkel pairs, nearly all in halides, and a like calculation of neutral oxygen vacancies was 0.8 eV off."}, "notes": ["Only the nearest neighbours are listed, so longer bonds may be left out. In such a compound of Bi, HSE06's gap may be too wide as well as too narrow, and the levels' depths err with it. The edges' error also passes into the formation energies of charged states, and of those with a shallow or localised carrier.", "The remaining notes are on the crystal's structure and ground state.", "With spin–orbit coupling a gap in r²SCAN is usually too narrow, so it needn't be nearer the real one than the gap without."], "caution": "Some of these results are doubtful; see the notes after them.", "values": {"host_band_gap_eV": 3.67, "stable_charges": [1, -1], "transition_levels": [{"charges": "+1/-1", "above_valence_band_eV": 3.34, "below_conduction_band_eV": 0.33}], "formation_energy_with_fermi_level_at_valence_band_top_eV": {"+1": -1.9, "-1": 4.77}, "formation_energy_with_fermi_level_in_mid_gap_eV": -0.07, "growth_for_these_energies": {"favours_the_defect": "most", "chemical_potentials_from_elements_at_0_K_eV": {"F": -4.08, "O": -2.14}, "in_equilibrium_with": ["elemental Bi", "solid Bi₂O₃ from the Materials Project", "solid CaF₂ from the Materials Project"]}}, "structure": {"cell": {"a": 16.814, "b": 11.64, "c": 12.342, "beta": 125.02}, "sites": [["Ca", "8f", 0.0469, 0.1007, 0.4188], ["Ca", "8f", 0.2066, 0.2129, 0.3365], ["Bi", "8f", 0.0624, 0.4065, 0.4395], ["Bi", "8f", 0.0844, 0.26, 0.9888], ["Bi", "8f", 0.1472, 0.0976, 0.7683], ["Bi", "8f", 0.1911, 0.4618, 0.7844], ["O", "8f", 0.004, 0.1069, 0.9242], ["O", "8f", 0.0597, 0.3657, 0.6054], ["O", "8f", 0.0644, 0.2834, 0.1392], ["O", "8f", 0.1019, 0.062, 0.2844], ["O", "8f", 0.1452, 0.2722, 0.4532], ["O", "8f", 0.1873, 0.0826, 0.6356], ["O", "8f", 0.2002, 0.4899, 0.6216], ["O", "8f", 0.2239, 0.1844, 0.1595]], "relaxed_in": "r²SCAN", "starting_structure": "a calculated one from the Materials Project"}, "ground_state": {"method": "r²SCAN", "program": "our DFT code", "energy_above_hull_meV_per_atom": 0, "magnetic_order": "none"}, "notes_on_the_results": {"notes": ["Charges from +1 to −1 were calculated, in a supercell of 56 atoms whose images lie 10.2 Å apart. There, at one mean-value k-point, away from Γ, VASP relaxed eleven defect structures with PBEsol, and then, with r²SCAN, the best at each charge that the defect held. A relaxation stops, often at its first step in the second functional, once it is predicted to gain under 4 meV more in the first or 8 meV in the second, and that gain is counted. One that runs out of steps may have up to 50 meV left. The size correction (after Kumagai and Oba) uses a static permittivity of 8 to 23 by axis. Of three sites it is on the one that is lowest at a charge of +1, by 0.27 and 0.50 eV in PBEsol. Its other charges were started only there, and on another site its levels may differ. Of the eight sites that O has, only three were calculated.", "Aligned by the mean electrostatic potential, HSE06's valence-band top lies 0.49 eV below r²SCAN's, and its conduction-band bottom 0.18 eV above r²SCAN's, whose gap is 2.99 eV with the supercell's settings. These values leave out spin–orbit coupling, which narrows the ground state's gap by 0.12 eV. Unless it is said below, a deep level stays put while those edges move, so its depth changes by that edge's shift.", "The level (+1/−1) takes more than one electron at once (negative U), and there the charge 0 lies 0.11 eV higher with its electron self-trapped (and its self-interaction taken out).", "At a charge of +1, it has 3 Ca at 2.38 to 2.42 Å, 1 Bi at 2.38 Å and 2 O at 2.82 to 2.89 Å, where O had 1 Bi at 2.06 Å, 3 Ca at 2.30 to 2.36 Å and 2 O at 2.89 Å. At a charge of −1, it has 3 Ca at 2.27 to 2.31 Å, where O had 1 Bi at 2.06 Å and 3 Ca at 2.30 to 2.36 Å (of which 1 Bi is now 2.85 Å away), and lies 0.3 Å off the site.", "The following capture's numbers are only for information, and aren't settled, since one of its two states is never stable. At a charge of 0 the defect can capture a hole from the valence-band top, which frees 3.44 eV. The atoms then move, by 3.5 amu^½ Å in mass-weighted distance, and give 1.10 eV to phonons, so the emission peaks at 2.34 eV. Of that relaxation, 0.28 eV is the correction for the cell's size, mostly for the ions' polarisation beyond it. The motion and its forces are only those within the cell. By the forces that set off that motion, the phonons' mean energy is 47 meV, and so the Huang–Rhys factor is 24. That makes the band 0.53 eV wide at half its height in the cold, and 0.63 eV at 300 K. The two states' parabolas cross 1.2 eV up, which is the classical barrier to capture without light. Any error in HSE06's gap passes into these energies. This capture is at the level (+1/0), 3.44 eV above the valence-band top and 0.23 eV below the conduction-band bottom. That isn't among the levels above, since the state at a charge of 0 misses being stable by 0.11 eV where it comes nearest. In that state the electron traps itself. 41% of its orbital is on one Bi, with 12% on one O and 10% on another Bi nearby. The first Bi's 4 bonds to O, of 2.07 to 2.50 Å, lengthen by between 0.00 and 0.29 Å, and its bond to F, of 2.38 Å, lengthens by 0.03 Å.", "With the Fermi level at the valence-band top, the formation energy is 1.54 eV at a charge of 0. By these runs that charge is never stable.", "F₂ and O₂ are taken as no richer than at 1000 K and 1 bar, and all else is at 0 K. With the Fermi level less than 1.90 eV above the valence-band top its energy is below zero, so it would form until it had pushed the Fermi level back.", "The remaining notes are on the crystal's structure and ground state.", "Learned potentials relaxed some other structures of this formula and put them higher, and DFT didn't calculate them, so one may still be lower.", "The ground state's band edges weren't searched for again with spin–orbit coupling, so its gap with that may be too wide.", "Without spin–orbit coupling, a wide gap in r²SCAN of an oxide of Bi is typically within about 10% of the measured edge of absorption."]}, "run_times": {"this_property": ["Our DFT code, r²SCAN single point (56 atoms, 12 k-points): 10 s on 16 vCPUs (AMD EPYC).", "Our DFT code, HSE06 single point with band energies (56 atoms, 9 k-points, bands at 1 k-point): 4.9 min on 32 vCPUs (AMD EPYC).", "Our DFT code, r²SCAN single point with band energies (56 atoms, 3×3×3 k-mesh, bands at 4 k-points): 23 s on 16 vCPUs (AMD EPYC).", "Our DFT code, r²SCAN DFPT Γ-point phonons, permittivity and Born charges with their ground state (56 atoms, 12 k-points, further k-points of its own for the field's response): 6.2 min on 16 vCPUs (AMD EPYC).", "pydefect, finite-size charge corrections, 13 runs: 2 to 3 s each on 4 vCPUs (AMD EPYC), summing to 29 s.", "Its runs, timed or not, include those on the perfect crystal, and any on an element, but not those behind its hull of competing phases."]}}